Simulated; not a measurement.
{"formula": "SnS2", "space_group": "Fd-3m", "property": "point defect", "of": {"defect": "interstitial S"}, "method": {"name": "HSE06 supercell at one k-point, with the atoms held where r²SCAN left them after a search in PBEsol, and corrected for its size", "program": "VASP 6.6.1, with our DFT code for the band gap and the permittivities, and pydefect 0.10.1 for the correction", "known_error": "This sort of defect wasn't checked systematically, but donors' levels deeper than 0.1 eV were 0.3 eV from measured ones on average, and anion vacancies' 0.5 eV."}, "notes": ["The search stops at a charge of +4, though the defect has more electrons to lose. So a level may be missing where the Fermi level is low.", "Only the nearest neighbours are listed, so longer bonds may be left out.", "The remaining notes are on the crystal's structure and ground state.", "The gap in r²SCAN is typically 20 to 30% too narrow, by our tests."], "caution": "Some of these results are doubtful; see the notes after them.", "values": {"host_band_gap_eV": 2.08, "stable_charges": [4, 2, 0], "further_charges_may_be_stable": true, "transition_levels": [{"charges": "+4/+2", "above_valence_band_eV": 0.44, "below_conduction_band_eV": 1.64}, {"charges": "+2/0", "above_valence_band_eV": 0.93, "below_conduction_band_eV": 1.14}]}, "structure": {"origin_choice": 2, "cell": {"a": 10.44}, "sites": [["Sn", "16c", 0, 0, 0], ["S", "32e", 0.2469, 0.2469, 0.2469]], "relaxed_in": "r²SCAN", "starting_structure": "a calculated one from the Materials Project"}, "ground_state": {"method": "r²SCAN", "program": "our DFT code", "energy_above_hull_meV_per_atom": 0, "magnetic_order": "none"}, "notes_on_the_results": {"notes": ["Charges from +4 to −2 were calculated, in a supercell of 48 atoms whose images lie 10.4 Å apart. There, at one mean-value k-point, away from Γ, VASP relaxed 27 defect structures with PBEsol, and then, with r²SCAN, the best at each charge that the defect held. A relaxation stops, often at its first step in the second functional, once it is predicted to gain under 4 meV more in the first or 8 meV in the second, and that gain is counted. One that runs out of steps may have up to 50 meV left. The size correction (after Kumagai and Oba) uses a static permittivity of 12.6.", "VASP then ran HSE06 on five of the defect's structures and on the perfect cell, with the atoms held. Those are the states that were stable in r²SCAN or might become so, and the hybrid hasn't tested any other charge. The valence-band top is the perfect cell's highest level, moved by r²SCAN's step from its k-point to the true top, and the gap of 2.1 eV is HSE06's by our DFT code. These values leave out spin–orbit coupling, which hardly changes the ground state's gap.", "As the Fermi level rises through the gap, the defect's charge goes from +4 to +2, then 0. (+4/+2) lies 0.44 eV above the valence-band top and 1.64 eV below the conduction-band bottom. It takes more than one electron at once, but there the charge +3 lies 0.01 eV higher, so near that a negative U isn't shown. (+2/0) lies 0.93 eV above the valence-band top and 1.14 eV below the conduction-band bottom. It takes more than one electron at once, but there the charge +1 lies 0.06 eV higher, so near that a negative U isn't shown. No negative state was found to be stable in the gap.", "Counting from the valence-band top, the study from r²SCAN's energies, in the same gap, has (+4/+3) at 0.34 eV; (+3/+2) at 0.43 eV; (+2/+1) at 0.90 eV; (+1/0) at 0.93 eV.", "At a charge of 0, it has 1 S at 1.97 Å, and one S atom has moved 1.0 Å away from it. At a charge of +2, it has 2 S at 2.09 Å. At a charge of +4, it has 3 S at 2.06 Å.", "Another form of this crystal is 4 meV per atom lower, so this one may be unstable to a distortion that this supercell can't hold."]}, "run_times": {"this_property": ["Our DFT code, HSE06 single point (12 atoms, 3×3×3 k-mesh): 15 s on 16 vCPUs (AMD EPYC).", "Our DFT code, HSE06 single point with band energies (12 atoms, 3×3×3 k-mesh, bands at 1 k-point): 16 s on 16 vCPUs (AMD EPYC).", "Our DFT code, r²SCAN single point with band energies (12 atoms, 4×4×4 k-mesh, bands at 4 k-points): 7 s on 4 vCPUs (Intel Xeon 6975P-C).", "Our DFT code, r²SCAN DFPT Γ-point phonons, permittivity and Born charges with their ground state (12 atoms, 4×4×4 k-mesh, further k-points of its own for the field's response): 62 s on 4 vCPUs (Intel Xeon 6975P-C).", "pydefect, finite-size charge corrections, 31 runs: 2 to 3 s each on 4 vCPUs (Intel Xeon), summing to 68 s.", "Its runs, timed or not, include those on the perfect crystal, and the semilocal search for the defect's structures."]}}